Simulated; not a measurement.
{"formula": "MgCdZn2O4", "space_group": "I-42m", "property": "lattice thermal conductivity", "of": {"temperature_K": 600}, "method": {"name": "the phonons' Boltzmann equation with three-phonon, four-phonon and isotope scattering, and wave-like tunnelling between branches, on forces from r²SCAN", "program": "The DFT code, phono3py 4.13 and FourPhonon 1.3, with our own scripts for the force constants", "known_error": "In our tests near 300 K, some in PBEsol, crystals that were too anharmonic for this method or had imaginary modes came out at 0.3 to 4 times the measured value."}, "notes": ["Mg and Cd are ordered here on sites with like surroundings, over which a real sample may mix them at random. The conductivity is the ordered model's. Scattering by disorder is left out, so the disordered alloy's may be several times lower, above all where it mixes unlike masses.", "Wavevectors q are in the reciprocal axes of the conventional cell.", "The remaining notes are on the crystal's structure and ground state.", "The gap of an oxide of Zn, Cd, In or tetravalent Sn in r²SCAN is often half the real one."], "caution": "Some of these results are doubtful; see the notes after them.", "values": {"conductivity_W_per_m_K": null}, "structure": {"cell": {"a": 4.715, "c": 9.195}, "sites": [["Mg", "2a", 0, 0, 0], ["Cd", "2b", 0, 0, 0.5], ["Zn", "4d", 0, 0.5, 0.25], ["O", "8i", 0.2293, 0.2293, 0.1334]], "relaxed_in": "r²SCAN", "starting_structure": "a calculated one from the Alexandria database"}, "ground_state": {"method": "r²SCAN", "program": "dft", "energy_above_hull_meV_per_atom": 72, "magnetic_order": "none"}, "notes_on_the_results": {"notes": ["The conductivity isn't settled, since in displacements as large as thermal motion's at 600 K the cubic forces are 30.8% of the harmonic ones, and we trust force constants of the lattice at rest only up to 30%. Its phonons' widths are on average 2.7% of their frequencies. The fitted force constants give no imaginary phonon.", "The solution itself came to 6.15 W/(m K), as a mean over directions. That and the figures below may be far off, and count as no values. In our tests, crystals that were too anharmonic mostly came out at 0.4 to 0.9 times their measured conductivities, but CuI at 4 times. The force constants were fitted to the forces in 140 randomly displaced supercells, with Born charges found by perturbation theory with r²SCAN.", "By direction, the solution came to 6.66 W/(m K) in the plane of a and b, and 5.12 along c.", "The heat capacity is 3.05 MJ/(m³ K). In displacements as large as classical thermal motion's, the cubic forces are 31% of the harmonic ones. The strongest bonds set that figure, which says little of a loosely held atom. Over all the modes, most of which carry little heat, the phonons' widths are on average 2.7% of their frequencies. Four-phonon collisions make 18% of the scattering of those that carry the heat.", "Half of the heat is carried by phonons below 54 cm⁻¹, and nine tenths below 147, in a spectrum that reaches 609 and whose widest gap runs from 314 to 385. Half is carried by free paths of over 47 nm, in modes that hold 0.77% of the heat capacity. Half is carried by phonons that are faster than 2.7 km/s, and half by those that live longer than 13 ps. These medians follow whichever modes still carry the heat, so more scattering can raise them.", "By frequency, in steps of 20 cm⁻¹ from zero, the shares of the heat are 10, 23, 26, 18, 5, 4, 3, 3 and 3%, with 5% above 180. By branch, counted from the lowest at each wavevector, the first 6 carry 24, 34, 24, 3, 4 and 1%, and the other 18 together 11%.", "These are the 8 modes with the largest shares of the heat on this mesh of 1,210 wavevectors, each with its number of equivalent wavevectors, its frequency, speed and lifetime, and their joint share: branch 3 at q = (1/11, 0, 0), ×4, 35 cm⁻¹, 5.3 km/s, 41 ps, 4.7%; branch 3 at q = (1/11, 0, 1/5), ×8, 54 cm⁻¹, 5.2 km/s, 23 ps, 4.6%; branch 2 at q = (1/11, 0, 0), ×4, 18 cm⁻¹, 2.7 km/s, 130 ps, 3.8%; branch 2 at q = (1/11, 0, 1/5), ×8, 35 cm⁻¹, 3.5 km/s, 40 ps, 3.6%; branch 3 at q = (1/11, 1/11, 0), ×4, 52 cm⁻¹, 5.5 km/s, 32 ps, 3.4%; branch 1 at q = (1/11, 0, 0), ×4, 18 cm⁻¹, 2.9 km/s, 94 ps, 3.1%; branch 3 at q = (1/11, 1/11, 1/5), ×8, 72 cm⁻¹, 5.3 km/s, 13 ps, 2.3%; branch 2 at q = (2/11, 1/11, 1/5), ×16, 40 cm⁻¹, 3.3 km/s, 20 ps, 2.3%. The modes nearest Γ also stand for the longer waves that the mesh misses, so their shares, and those of the lowest frequencies, depend on the mesh. The four-phonon rates are sampled at random, so the lifetime and share of a mode that is scattered mostly that way can be far off.", "It would be 21% higher without four-phonon scattering, 2% higher with one isotope of each element, and 1% lower by relaxation times, which treat every collision as resisting the flow. Tunnelling between modes gives 4% of it, or 0.28 W/(m K), which is left out of the shares of the heat above. Our own correction for the longest sound waves, which phono3py's mesh samples poorly, gives 12% of the conductivity. In grains of 100 nm, whose walls scatter every phonon, it is 4.07 W/(m K), or 66% as much. Of the heat in those grains, tunnelling aside, half is carried below 66 cm⁻¹ and nine tenths below 164, and the lowest three branches carry 72%. With the bulk crystal's tunnelling, the conductivity within such a grain is 4.40 W/(m K) along a, 4.40 along b and 3.43 along c. Tunnelling isn't calculated again for the mean values without four-phonon scattering, with one isotope of each element and in grains, but is held at 0.28 W/(m K).", "By the fitted force constants, the lowest optical mode at Γ is 112 cm⁻¹, moving the atoms mostly perpendicular to c, with 50% of its kinetic energy on Cd and 40% on Zn; and the lowest mode of the waves that double the cell, at q = (1/2, 1/2, 0), is 66 cm⁻¹, with 67% of its kinetic energy on Cd, 19% on Zn and 11% on O.", "A separate calculation of its harmonic spectrum, by frozen waves, found no imaginary mode at its own wavevectors."]}, "run_times": {"this_property": ["Drawing of randomly displaced supercells: 1 s on 4 vCPUs (Intel Xeon).", "r²SCAN single point, 138 runs: from 6 s (24 atoms, 16 k-points) to 1.8 min (40 atoms, 12 k-points) on 4 vCPUs, summing to 45 min.", "r²SCAN single point, 6 runs (40 atoms, 16 k-points): 7 to 17 s each on 16 vCPUs, summing to 67 s.", "r²SCAN DFPT permittivity and Born charges with their ground state (8 atoms, 245 k-points, further k-points of its own for the field's response): 63 s on 4 vCPUs (Intel Xeon 6975P-C).", "phono3py and FourPhonon, phonon Boltzmann transport with three-phonon scattering and randomly sampled four-phonon processes, after a fit of force constants to given forces (8 atoms, 1,210 three-phonon q-points): 2.6 min on 16 vCPUs (Intel Xeon).", "Together these used 4.0 vCPU-hours."]}}